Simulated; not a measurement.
{"formula": "Hg2PdF8", "space_group": "C2/m", "property": "relaxed structure and formation energy", "method": {"name": "r²SCAN", "program": "dft", "known_error": "On oxides and halides in our tests, it missed measured formation enthalpies by 0.07 eV per atom and volumes by 1% on average. Its competing phases and elements may have used any of our builds. Put on one zero, their energies agreed within 0.13 meV per atom in nine of ten, but about one magnetic run in fifty ended in another state."}, "notes": ["A learned potential took the relaxation's first steps, and DFT finished it. No distortion of lower symmetry was looked for, except any that an order of spins or orbitals brings, so the crystal may be unstable against one.", "The values with spin–orbit coupling rest on a further run, with no atom moved. All the others leave it out.", "The hull is built from a list of measured and predicted phases of these elements, in the same method. Most of those were relaxed by a learned potential and then loosely by DFT, which in a few left the potential's cell as it was.", "In our tests the cohesive energies of 22 transition metals missed by 0.4 eV per atom on average, and a compound carries its elements' errors in proportion.", "A label such as F1 counts that element's sites, in the structure's order.", "Our list of phases has no other structure of this formula, so none was compared.", "In our tests on compounds of Rh, Ir, Pd, Pt or Au with oxygen or a halogen, the gap in r²SCAN was typically 30 to 50% narrower than HSE06's, which may itself be too wide."], "structure": {"cell": {"a": 9.428, "b": 7.436, "c": 4.586, "beta": 108.84}, "sites": [["Hg", "4i", 0.341, 0, 0.6436], ["Pd", "2a", 0, 0, 0], ["F", "4i", 0.1214, 0, 0.7376], ["F", "4i", 0.4094, 0, 0.1973], ["F", "8j", 0.1352, 0.1767, 0.2482]], "relaxed_in": "r²SCAN", "before_relaxation": {"source": "a calculated one from the Alexandria database", "space_group": "C2/m", "cell": {"a": 9.551, "b": 7.609, "c": 4.702, "beta": 108.8}, "sites": [["Hg", "4i", 0.3412, 0, 0.6482], ["Pd", "2a", 0, 0, 0], ["F", "4i", 0.1205, 0, 0.7354], ["F", "4i", 0.4114, 0, 0.2002], ["F", "8j", 0.1364, 0.1747, 0.2489]]}}, "values": {"formation_energy_eV_per_atom": -1.553, "energy_above_hull_meV_per_atom": 5, "cohesive_energy_eV_per_atom": 2.65, "band_gap_eV": 2.0, "gap_is_direct": false, "least_direct_gap_eV": 2.04, "density_g_per_cm3": 7.2, "volume_Å3_per_atom": 13.83, "magnetic_order": "none", "formation_energy_with_spin_orbit_eV_per_atom": -1.544, "band_gap_with_spin_orbit_eV": 1.93, "least_direct_gap_with_spin_orbit_eV": 1.99, "dimensions_of_bonding": 3, "is_polar": false, "nearest_neighbours_Å": {"Pd–F": 1.91, "Hg–F": 2.23}, "neighbours": {"Hg": "8 F at 2.23 to 2.55 Å [HgF₈ triangular dodecahedron]", "Pd": "6 F (2 at 1.91 and 4 at 1.93 Å) [PdF₆ octahedron, angles 86 to 94°]", "F1": "1 Pd at 1.91 Å and 1 Hg at 2.25 Å (Pd–F–Hg 154°)", "F2": "3 Hg (1 at 2.23, 1 at 2.34 and 1 at 2.41 Å)", "F3": "1 Pd at 1.93 Å and 2 Hg at 2.45 and 2.55 Å"}, "shortest_distances_of_other_pairs_Å": {"Hg–Pd": 3.59, "Hg–Hg": 3.64}, "lowest_mixture_of_other_formulas": [{"formula": "HgPdF6", "space_group": "R-3", "share_of_atoms": 0.727, "formation_energy_eV_per_atom": -1.537, "structure_is_by_analogy": true}, {"formula": "HgF2", "space_group": "Fm-3m", "share_of_atoms": 0.273, "formation_energy_eV_per_atom": -1.614, "structure_is_from": "the Materials Project"}], "energy_above_that_mixture_meV_per_atom": 5}, "notes_on_the_results": {"notes": ["Through its 8 F, Hg shares edges with 4 Hg and 1 Pd, and corners with 2 Hg and 3 Pd. Through its 6 F, Pd shares edges with 2 Hg, and corners with 6 Hg.", "The formation energy is relative to solid Hg, fcc Pd (ferromagnetic in r²SCAN, unlike the real metal; the moments lower that metal by about 10 meV per Pd atom) and F₂ molecules.", "The relaxed crystal is itself among the listed phases, one from Alexandria.", "No moments survive from a start with parallel spins.", "The band gap is indirect, from a point near k = (0.33, 0.04, −0.44) to the zone-boundary point k = (0.5, 0.5, −0.5). The least direct gap lies at a point near k = (0.75, 0.25, −0.5). Here k is in the reciprocal axes of the conventional cell."]}, "run_times": {"relaxation_and_ground_state": ["The learned potential PET-MAD, first guess at the structure, which DFT may not use (11 atoms): 15 s on 4 vCPUs (AMD EPYC).", "r²SCAN single point, 2 runs (11 atoms): 6 s (45 k-points) and 17 s (60 k-points, spin-polarised) on 4 vCPUs.", "r²SCAN relaxation (11 atoms, 60 k-points, 8 steps): 17 s on 4 vCPUs (AMD EPYC).", "r²SCAN relaxation (11 atoms, 256 k-points, 2 steps): 8 s on 16 vCPUs (AMD EPYC).", "r²SCAN single point with band energies, 3 runs (11 atoms, 60 k-points): from 8 s (bands at 15 k-points) to 15 s (bands at 114 k-points) on 4 vCPUs (AMD EPYC), summing to 33 s.", "r²SCAN+SOC single point with band energies (11 atoms, 45 k-points, bands at 12 k-points): 7 s on 16 vCPUs (AMD EPYC).", "Together these used 9.9 vCPU-minutes."]}}